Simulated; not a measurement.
{"formula": "HfSnS3", "space_group": "Pnma", "property": "large polarons", "method": {"name": "r²SCAN+rVV10, by Fröhlich's model and Feynman's solution of it, from the band masses, the Born charges and the vibrations at Γ, with the response to a field in r²SCAN", "program": "dft", "known_error": "In our tests on six simple semiconductors and halides, the electrons' coupling lay within 20% of the value that follows from measurements in five (listed by Devreese, arXiv:cond-mat/0004497) and was half of it in CuCl (whose measured phonon we took from memory), and holes, edges of d or f bands and compounds of Pb, Bi or Po weren't tested."}, "notes": ["Spin–orbit coupling is left out. Where an edge is made of the levels of Hf or Sn, other than s levels, it can change that carrier's mass severalfold, and the other values change with the mass.", "Masses are in electron masses, at the polar phonons' energy from each band edge, and α is the Fröhlich coupling. The model leaves out short-range forces, which can trap a carrier whatever its α.", "Here k is in the reciprocal vectors of the cell that is given.", "The remaining notes are on the crystal's structure and ground state.", "The gap in r²SCAN+rVV10 is typically 20 to 30% too narrow, by our tests."], "caution": "Some of these results are doubtful; see the notes after them.", "structure": {"cell": {"a": 9.232, "b": 3.694, "c": 13.888}, "sites": [["Hf", "4c", 0.1604, 0.25, 0.0498], ["Sn", "4c", 0.0439, 0.25, 0.6712], ["S", "4c", 0.0142, 0.25, 0.8933], ["S", "4c", 0.1723, 0.25, 0.4942], ["S", "4c", 0.2691, 0.25, 0.2158]], "relaxed_in": "r²SCAN+rVV10", "starting_structure": "a measured one from the Crystallography Open Database"}, "values": {"electron_frohlich_coupling": 1.98, "electron_polaron_binding_meV": 55, "electron_polaron_mass_m_e": 1.3, "hole_frohlich_coupling": 1.42, "hole_polaron_binding_meV": 41, "hole_polaron_mass_m_e": 0.86, "mean_longitudinal_polar_phonon_meV": 28}, "ground_state": {"method": "r²SCAN+rVV10", "program": "dft", "energy_above_hull_meV_per_atom": 0, "magnetic_order": "none"}, "notes_on_the_results": {"notes": ["ε∞ is 7.95 and ε₀ is 20.6, and 1/ε∞ − 1/ε₀, as a mean over directions, is 0.0765. The longitudinal polar modes that screen most lie between 8 and 39 meV. One mean stands for them only roughly.", "Electrons, at Γ: the conductivity mass is 0.67, and α uses ⟨√m⟩² = 1.2. Summed over the polar modes, α is 1.98, and with a mean phonon of 27 meV the length √(ħ/2mω) is 10.6 Å. The polaron is bound by 55.0 meV, and its mass is 1.3. With the band's anisotropy, the coupling adds to the polaron's mass, to first order, as α = 3.22 would in a round band. By direction and band, the masses run from about 0.24 to 6.3 or more, so one mass stands for them only roughly.", "Holes, at a point near k = (0.2, 0, 0): the conductivity mass is 0.65, and α uses ⟨√m⟩² = 0.65. Summed over the polar modes, α is 1.42, and with a mean phonon of 28 meV the length √(ħ/2mω) is 14.4 Å. The polaron is bound by 40.9 meV, and its mass is 0.86.", "Each band within 0.12 eV of an edge is calculated out to 0.4 Å⁻¹ from it, and interpolated smoothly between the calculated directions. The conductivity mass is from the carriers' mean squared speed in those bands, by Boltzmann's weights. Their kT is set to two fifths of the phonons' energy, so that a parabolic band's current would be carried at that energy.", "For the coupling and the range of masses, a band is taken as a parabola in each direction, which understates α and the polaron's mass where it flattens further out. Where it doesn't reach the phonons' energy, the parabola is fitted where it comes nearest to that, and is rough. In the coupling, a split-off band counts by its Boltzmann factor at 300 K, or is left out if it's over 0.04 eV away and flat in some direction. A polaron's mass is the conductivity mass times the factor that Feynman's whole solution gives for the ellipsoid that best fits its band.", "With so narrow a calculated gap, ε∞ and a light band's mass can be far off, and the polarons' values with them."]}, "run_times": {"this_property": ["r²SCAN+rVV10 finite-difference Γ-point phonons with their ground state (20 atoms, 60 k-points): 4.0 min on 16 vCPUs (AMD EPYC).", "r²SCAN DFPT permittivity and Born charges with their ground state (20 atoms, 60 k-points, further k-points of its own for the field's response): 2.6 min on 16 vCPUs (AMD EPYC).", "r²SCAN+rVV10 single point with band energies, 4 runs (20 atoms, 20 k-points): from 7 s (bands at 18 k-points) to 22 s (bands at 98 k-points) on 16 vCPUs (AMD EPYC), summing to 59 s.", "Together these used 2.0 vCPU-hours."]}}